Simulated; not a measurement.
{"formula": "HgFeCl2", "space_group": "C2/m", "property": "electric field gradients and quadrupole couplings", "method": {"name": "r²SCAN+U+rVV10 (U = 2.5 eV on Fe)", "program": "dft", "known_error": "These runs use the DFT code's usual PAW data, as the ground state did."}, "notes": ["The gradients are for atoms at rest. Vzz is the tensor's principal value of largest size. A coupling is the size of eQVzz/h, for the isotope's tabulated quadrupole moment Q (Stone, IAEA, INDC(NDS)-0833, 2021).", "Spin–orbit coupling is left out, which can move the gradients at and beside Hg. In our tests it moved some heavy elements' by next to nothing, and Bi's in Bi₂Se₃ by over half.", "We haven't compared a gradient at Hg with measurement, so the known error doesn't cover it.", "The gradients are those of the magnetic state, whose order, uneven filling of the orbitals or slight distortion can give a site a gradient or an asymmetry that the structure's symmetry forbids. Where it makes a site's atoms differ, the largest is given. An NQR line leaves out the hyperfine field of that order, which would split it.", "The remaining notes are on the crystal's structure and ground state.", "In our tests on five chlorides and bromides, the gap in r²SCAN with a U was up to 1.5 eV too narrow.", "r²SCAN+U+rVV10 can choose the wrong magnetic order, or give one to a crystal that really has none."], "caution": "The crystal's structure or ground state is in some doubt; see the notes after the results.", "structure": {"cell": {"a": 6.204, "b": 3.506, "c": 9.25, "beta": 102.73}, "sites": [["Hg", "2a", 0, 0, 0], ["Fe", "2d", 0, 0.5, 0.5], ["Cl", "4i", 0.2165, 0, 0.6551]], "relaxed_in": "r²SCAN+U+rVV10 (U = 2.5 eV on Fe)", "starting_structure": "a calculated one from the Alexandria database"}, "values": {"sites": {"Hg": {"Vzz_1e21_V_per_m2": 7.66, "asymmetry": 0.17, "Vzz_axis": "at 90° to its shortest bond (to Hg)", "isotope": "201Hg", "quadrupole_coupling_size_MHz": 71.7, "highest_NQR_line_MHz": 36.0}, "Fe": {"Vzz_1e21_V_per_m2": 20.6, "asymmetry": 0.09}, "Cl": {"Vzz_1e21_V_per_m2": -1.76, "asymmetry": 0.22, "isotope": "35Cl", "quadrupole_coupling_size_MHz": 3.47, "highest_NQR_line_MHz": 1.75}}}, "ground_state": {"method": "r²SCAN+U+rVV10", "program": "dft", "energy_above_hull_meV_per_atom": 60, "magnetic_order": "antiferromagnetic", "kind_of_order_is_decided_in_this_method": false}, "notes_on_the_results": {"notes": ["The remaining notes are on the crystal's structure and ground state.", "The crystal's structure is within 0.1 Å of space group R-3m.", "The magnetic order is undecided, since the lowest states are too close to rank with confidence.", "The electrons with a U may settle in several states, and this is the lowest that a search found in this cell."]}, "run_times": {"this_property": ["r²SCAN+U+rVV10 single point with electric field gradients (8 atoms, 216 k-points, spin-polarised): 1.9 min on 4 vCPUs (Intel Xeon)."]}}